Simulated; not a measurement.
{"formula": "Gd6IrCl11", "space_group": "C2/m", "property": "relaxed structure and formation energy", "method": {"name": "r²SCAN+rVV10", "program": "dft"}, "notes": ["A learned potential took the relaxation's first steps, and DFT finished it. No distortion of lower symmetry was looked for, except any that an order of spins or orbitals brings, so the crystal may be unstable against one.", "The values with spin–orbit coupling rest on a further run, with no atom moved and the spins started along c. All the others leave it out.", "The hull is built from a list of measured and predicted phases of these elements, in the same method. Most of those were relaxed by a learned potential and then loosely by DFT, which in a few left the potential's cell as it was.", "In our tests the cohesive energies of 22 transition metals missed by 0.4 eV per atom on average, and a compound carries its elements' errors in proportion.", "A label such as Gd1 counts that element's sites, in the structure's order.", "The formation energy is relative to ferromagnetic hcp Gd, fcc Ir and Cl₂ molecules.", "Our list of phases has no other structure of this formula, so none was compared.", "With spin–orbit coupling a gap in r²SCAN+rVV10 is usually too narrow, so it needn't be nearer the real one than the gap without.", "r²SCAN+rVV10 can choose the wrong magnetic order, or give one to a crystal that really has none."], "caution": "Some of these results are doubtful; see the notes after them.", "values": {"formation_energy_eV_per_atom": -2.331, "energy_above_hull_meV_per_atom": 5, "cohesive_energy_eV_per_atom": 4.98, "band_gap_eV": 0.54, "gap_is_direct": false, "least_direct_gap_eV": 0.56, "density_g_per_cm3": 5.7, "volume_Å3_per_atom": 24.69, "magnetic_order": "antiferromagnetic", "kind_of_order_is_decided_in_this_method": true, "net_moment_μB_per_formula_unit": 0.0, "formation_energy_with_spin_orbit_eV_per_atom": -2.328, "band_gap_with_spin_orbit_eV": 0.4, "dimensions_of_bonding": 3, "is_polar": false, "nearest_neighbours_Å": {"Gd–Ir": 2.5, "Gd–Cl": 2.75}, "neighbours": {"Gd1": "1 Ir at 2.50 Å and 6 Cl at 2.75 to 2.96 Å", "Gd2": "7 Cl at 2.77 to 3.11 Å and 1 Ir at 2.94 Å", "Ir": "6 Gd (2 at 2.50 and 4 at 2.94 Å, the nearest two 180° apart) [octahedron, uneven bonds, angles 81 to 99°]", "Cl1": "6 Gd (2 at 2.80 and 4 at 2.99 Å)", "Cl2": "3 Gd (2 at 2.83 and 1 at 2.91 Å)", "Cl3": "4 Gd at 2.86 to 3.11 Å", "Cl4": "3 Gd (1 at 2.75, 1 at 2.77 and 1 at 2.84 Å)"}, "shortest_distances_of_other_pairs_Å": {"Gd–Gd": 3.82}, "lowest_mixture_of_other_formulas": [{"formula": "Gd11Ir3Cl15", "space_group": "P6_3/m", "share_of_atoms": 0.537, "formation_energy_eV_per_atom": -2.111, "structure_is_from": "OQMD"}, {"formula": "GdCl3", "space_group": "P6_3/m", "share_of_atoms": 0.296, "formation_energy_eV_per_atom": -2.69, "structure_is_from": "the Materials Project"}, {"formula": "GdCl2", "space_group": "R3m", "share_of_atoms": 0.167, "formation_energy_eV_per_atom": -2.429, "structure_is_from": "Alexandria"}], "energy_above_that_mixture_meV_per_atom": 5}, "structure": {"cell": {"a": 10.156, "b": 12.358, "c": 7.11, "beta": 95.04}, "sites": [["Gd", "4i", 0.1935, 0, 0.2427], ["Gd", "8j", 0.1392, 0.1544, 0.7725], ["Ir", "2a", 0, 0, 0], ["Cl", "2c", 0, 0, 0.5], ["Cl", "4i", 0.3111, 0, 0.6315], ["Cl", "8j", 0.1218, 0.2201, 0.3636], ["Cl", "8j", 0.1505, 0.3576, 0.9365]], "relaxed_in": "r²SCAN+rVV10", "before_relaxation": {"source": "a guess, made by putting other elements into another crystal's structure, and relaxing or resizing it with learned potentials", "space_group": "C2/m", "cell": {"a": 10.246, "b": 12.399, "c": 7.216, "beta": 94.99}, "sites": [["Gd", "4i", 0.1887, 0, 0.2395], ["Gd", "8j", 0.1365, 0.1549, 0.774], ["Ir", "2a", 0, 0, 0], ["Cl", "2c", 0, 0, 0.5], ["Cl", "4i", 0.3056, 0, 0.6316], ["Cl", "8j", 0.1216, 0.2196, 0.3622], ["Cl", "8j", 0.1518, 0.3572, 0.9348]]}}, "notes_on_the_results": {"notes": ["Through its 6 Cl, Gd1 shares faces with 2 Gd, edges with 4 Gd, and corners with 3 Gd (Gd–Cl–Gd 87 to 180°). Through its 7 Cl, Gd2 shares faces with 2 Gd, edges with 5 Gd, and corners with 4 Gd. That count leaves out Ir.", "The relaxed crystal is itself among the listed phases, one built by analogy with a form of Pr₆IrCl₁₁.", "The band gap is indirect, from the zone-boundary point k = (0, 0, 0.5) to the zone-boundary point k = (0.5, 0.5, −0.5). The least direct gap lies at the zone-boundary point k = (0, 0, 0.5). Here k is in the reciprocal axes of the conventional cell.", "At its size, the gap in r²SCAN+rVV10 is typically 20 to 40% too narrow, by our tests, and can be under half the real one."], "on_the_method": {"known_error": "On compounds with a large volume per atom in our tests, it missed measured formation enthalpies by 0.06 eV per atom and volumes by 1.7% on average. Its competing phases and elements may have used any of our builds. Put on one zero, their energies agreed within 0.13 meV per atom in nine of ten, but about one magnetic run in fifty ended in another state."}}, "run_times": {"relaxation_and_ground_state": ["The learned potential PET-OMat, first guess at the structure, which DFT may not use (18 atoms): 10 s on 4 vCPUs (AMD EPYC).", "r²SCAN+rVV10 single point, 36 runs (spin-polarised): from 8 s (18 atoms, 24 k-points, light settings) to 2.6 min (36 atoms, 48 k-points) on 16 vCPUs, summing to 17 min.", "r²SCAN+rVV10 relaxation (18 atoms, 48 k-points, spin-polarised, 7 steps): 63 s on 16 vCPUs (Intel Xeon).", "r²SCAN+rVV10 single point with band energies, 3 runs (18 atoms, spin-polarised): from 50 s (24 k-points, bands at 18 k-points) to 2.9 min (96 k-points, bands at 51 k-points) on 16 vCPUs (Intel Xeon), summing to 6.6 min.", "r²SCAN+rVV10+SOC single point with band energies, 2 runs (18 atoms, 24 k-points): 92 s (with a search for the band edges over many further k-points) and 95 s (bands at 18 k-points) on 16 vCPUs (Intel Xeon).", "Together these used 7.3 vCPU-hours."]}}